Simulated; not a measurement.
{"formula": "RbYbI3", "space_group": "Pnma", "property": "refractive index and optical absorption", "method": {"name": "r²SCAN+rVV10 by independent particles, moved to HSE06's gap, without excitons, local fields, phonons or spin–orbit coupling", "program": "dft", "known_error": "We have no test on compounds of ytterbium, and in our tests on 54 other crystals with direct gaps over 1.2 eV, it missed the refractive index measured below the gap by 3% on average."}, "notes": ["The onsets share the error of HSE06's gap. In our tests on two compounds of divalent ytterbium, HSE06's gap without spin–orbit coupling was 0.3 and 0.85 eV narrower than the measured one.", "HSE06 puts ytterbium's filled 4f levels too high, so a gap that starts from them is too narrow, and far too narrow with the coupling.", "The remaining notes are on the crystal's structure and ground state.", "r²SCAN binds trivalent Yb too weakly, by about 0.6 eV for each Yb atom beyond its usual error, and divalent YbCl₂ by 0.4, in our tests against measurement.", "r²SCAN puts ytterbium's filled 4f states too high, so the real gap may be much wider than r²SCAN's.", "The ground state's band edges weren't searched for again with spin–orbit coupling, so its gap with that may be too wide. The ground state's two gaps alone don't show whether spin–orbit coupling has inverted the bands.", "With spin–orbit coupling a gap in r²SCAN+rVV10 is usually too narrow, unless the bands are inverted, so it needn't be nearer the real one than the gap without."], "caution": "Some of these results are doubtful; see the notes after them.", "structure": {"cell": {"a": 10.351, "b": 4.579, "c": 16.996}, "sites": [["Rb", "4c", 0.0688, 0.25, 0.1756], ["Yb", "4c", 0.3359, 0.25, 0.9441], ["I", "4c", 0.2075, 0.25, 0.7837], ["I", "4c", 0.3369, 0.25, 0.5095], ["I", "4c", 0.4748, 0.25, 0.1078]], "relaxed_in": "r²SCAN+rVV10", "starting_structure": "a calculated one from the Materials Project"}, "values": {"refractive_index_at_long_wavelengths": 1.86, "electronic_permittivity": 3.44, "refractive_index_at_589_nm": 1.91, "refractive_index_at_589_nm_by_polarisation": {"along a": 1.89, "along b": 1.93, "along c": 1.89}, "birefringence_at_long_wavelengths": 0.029, "birefringence_at_589_nm": 0.046, "abbe_number": 21, "onset_of_direct_absorption_at_1_per_μm_eV": 3.18, "onset_above_band_gap_eV": 0.04, "onset_of_direct_absorption_at_10_per_μm_eV": 3.83, "direct_absorption_at_589_nm_per_μm": 0, "efficiency_of_an_ideal_solar_cell_0.5_μm_thick_by_direct_absorption_percent": 2.9}, "ground_state": {"method": "r²SCAN+rVV10", "program": "dft", "energy_above_hull_meV_per_atom": 0, "magnetic_order": "none"}, "notes_on_the_results": {"notes": ["The shift to HSE06's gap, of 2.25 eV, is probably set by d or f levels. It would then be false for the other transitions, and this spectrum far from the real one.", "Every transition is moved up by 2.25 eV, which makes the least direct gap 3.13 eV, as in HSE06. That is also its band gap.", "The transition across r²SCAN+rVV10's least direct gap, at Γ, is weak: its Kane energy 2|p|²/m is 0.14 eV, as a mean over polarisations (0.07 along a, 0.32 along b and 0.02 along c). That is summed over the 28 transitions within about 0.03 eV of the lowest. No transition at that point up to 3.0 eV higher has a mean Kane energy of 1 eV.", "Some polarisation reaches 1 per μm at 3.16 eV, and at 3.69 eV all of them do, a spread of 0.53 eV. By axis, it is first reached at 3.22 eV along a, 3.16 eV along b and 3.69 eV along c.", "Up to 10 eV, the mean ε₂, smoothed by 0.1 eV, has peaks of 1.3 at 3.9 eV, 5.4 at 7.7 eV and 6.5 at 9.2 eV.", "Sunlight (AM1.5G) offers 1.2 mA/cm² above the band gap of 3.13 eV, of which a film 500 nm thick on a mirror, with no reflection at its front, absorbs 1.1. With only the radiative loss of a perfect absorber with that gap, a film's efficiency would be 2.9%. That is as uncertain as the absorption near the edge.", "The shift exceeds the gap that it corrects, so the strength of the absorption near the edge is uncertain. If p, d or f levels of I form a band edge, spin–orbit coupling mixes them, which can brighten a weak or forbidden transition, though not one that parity forbids, and can shrink the spread between polarisations. r²SCAN+rVV10 misplaces the f levels of Yb, so the transitions from or to them are unreliable.", "Spin–orbit coupling, which is left out, narrows the least direct gap by 0.60 eV, and may move the onsets by as much. The Abbe number would be lower, with the edge so near to blue light. A solar cell's efficiency could be far from this one."]}, "run_times": {"this_property": ["HSE06 single point with band energies (20 atoms, 10 k-points, bands at 6 k-points): 6.9 min on 32 vCPUs (Intel Xeon).", "r²SCAN+rVV10 single point with independent-particle optics (20 atoms, 48 k-points, 24-point k-mesh for the optics, 322 bands, k·p interpolation between the k-points): 93 s on 16 vCPUs (AMD EPYC).", "r²SCAN+rVV10 single point with independent-particle optics (20 atoms, 48 k-points, 1 k-point for the optics, 56 empty bands): 36 s on 16 vCPUs (AMD EPYC).", "Together these used 4.3 vCPU-hours."]}}